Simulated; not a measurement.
{"formula": "Y3CS2", "space_group": "Immm", "property": "electric field gradients and quadrupole couplings", "method": {"name": "r²SCAN", "program": "dft", "known_error": "In our tests on 74 crystals, 83 quadrupole couplings of various elements lay typically 10% from the measured ones, and within 25% four times in five, though small ones can be far off."}, "notes": ["The gradients are for atoms at rest. Vzz is the tensor's principal value of largest size. A coupling is the size of eQVzz/h, for the isotope's tabulated quadrupole moment Q (Stone, IAEA, INDC(NDS)-0833, 2021). A site's number counts its element's sites in the structure's order."], "caution": "Some of these results are doubtful; see the notes after them.", "values": {"sites": {"Y1": {"Vzz_1e21_V_per_m2": -6.61, "asymmetry": 0.19}, "Y2": {"Vzz_1e21_V_per_m2": 3.48, "asymmetry": 0.67}, "C": {"Vzz_1e21_V_per_m2": 1.42, "asymmetry": 0.26}, "S": {"Vzz_1e21_V_per_m2": 1.18, "asymmetry": 0.68, "Vzz_axis": "along c", "isotope": "33S", "quadrupole_coupling_size_MHz": 1.98, "highest_NQR_line_MHz": 1.06}}}, "structure": {"cell": {"a": 3.742, "b": 5.411, "c": 11.705}, "sites": [["Y", "2a", 0, 0, 0], ["Y", "4i", 0, 0, 0.3581], ["C", "2d", 0.5, 0, 0.5], ["S", "4j", 0.5, 0, 0.1723]], "relaxed_in": "r²SCAN", "starting_structure": "a calculated one from the Open Quantum Materials Database"}, "ground_state": {"method": "r²SCAN", "program": "dft", "energy_above_hull_meV_per_atom": 33, "magnetic_order": "none"}, "notes_on_the_results": {"notes": ["By Löwdin's projections, S's p orbital along the axis of Vzz holds 1.58 electrons, and the two across it 1.60 each on average. These counts move charge from anions to cations, so they compare only between sites with like neighbours, and to about 0.03 electron. In our tests an imbalance of under 0.2 electron followed the gradient poorly.", "At Y1, Y2 and C, a coarser mesh of k-points may change the gradient by up to a quarter, or by 0.04 × 10²¹ V/m² where it is small.", "The remaining notes are on the crystal's structure and ground state.", "The crystal lies 33 meV per atom above another structure of this formula, one built by analogy with a form of Y₆C₂OS₃, in space group C2/m."]}, "run_times": {"this_property": ["r²SCAN single point with electric field gradients (6 atoms, 3,645 k-points): 14 s on 16 vCPUs (Intel Xeon).", "r²SCAN single point with electric field gradients (6 atoms, 1,536 k-points): 19 s on 4 vCPUs (AMD EPYC).", "r²SCAN single point (6 atoms, 960 k-points): 16 s on 4 vCPUs (AMD EPYC).", "Together these used 6.1 vCPU-minutes."]}}